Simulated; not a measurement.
{"formula": "Cu3Ga2(SeO3)6", "space_group": "P2_1/c", "property": "surface energy and band edges", "of": {"face": "(0 0 1)", "termination": "O (out of SeO), with half a plane of O at 0.44 Å, Se (out of SeO) at 0.92 Å and 2 O at 1.18 Å beneath it as cut"}, "method": {"name": "r²SCAN on a slab, with HSE06 for the band edges that are marked so", "program": "dft", "known_error": "Magnets with a gap are untested, and on ten faces of other crystals ionisation energies were on average 0.8 eV too low in r²SCAN and 0.4 eV off in HSE06, and up to 1.7 and 1.1 too low."}, "notes": ["The slab was started in the crystal's magnetic order, and no other was tried at the face.", "The band edges are the crystal's own, and leave out the face's states in the gap.", "The moments are sizes, for each element's outermost atoms, however deep those lie. Each is within a sphere whose radius is about 0.4 of its atom's shortest bond, so a change in that bond at the face changes the value by that alone.", "The cut isn't flat, but goes round some atoms.", "The slab's atoms weren't shaken in DFT, so any distortion that orders the orbitals at the face may have been missed. In our tests with a U on six faces whose ions have a choice of orbitals, shaking lowered two surface energies, by 12 and 23%.", "The slab is bare and stoichiometric. A learned potential (PET-OMat) chose its cut and starting positions, from which r²SCAN relaxed it, with its middle held. A reconstruction may have been missed.", "The remaining notes are on the crystal's structure and ground state.", "r²SCAN can choose the wrong magnetic order, or give one to a crystal that really has none."], "caution": "Some of these results are doubtful; see the notes after them.", "structure": {"cell": {"a": 12.279, "b": 8.19, "c": 7.605, "beta": 95.84}, "sites": [["Cu", "2a", 0, 0, 0], ["Cu", "4e", 0.1206, 0.1243, 0.3681], ["Ga", "4e", 0.3254, 0.5064, 0.1342], ["Se", "4e", 0.1069, 0.6885, 0.1877], ["Se", "4e", 0.2866, 0.0972, 0.0517], ["Se", "4e", 0.4561, 0.698, 0.862], ["O", "4e", -0.0009, 0.7335, 0.5427], ["O", "4e", 0.017, 0.5362, 0.2451], ["O", "4e", 0.1781, 0.0323, 0.154], ["O", "4e", 0.177, 0.594, 0.0364], ["O", "4e", 0.2465, 0.0171, 0.8496], ["O", "4e", 0.2498, 0.1985, 0.5126], ["O", "4e", 0.3673, 0.7331, 0.1913], ["O", "4e", 0.3869, 0.526, 0.9116], ["O", "4e", 0.4463, 0.1107, 0.756]], "relaxed_in": "r²SCAN", "starting_structure": "a measured one from the Crystallography Open Database", "slab": {"atoms": 174, "thickness_A": 22.7, "surface_cell": {"a": 8.19, "b": 12.28, "gamma": 90.0}}}, "values": {"surface_energy_J_per_m2": 0.5, "ionisation_energy_eV": 7.49, "electron_affinity_eV": 6.27, "ionisation_energy_hse06_eV": 8.57, "electron_affinity_hse06_eV": 5.21, "gap_at_face_eV": 0.92, "filled_surface_states_above_valence_top_eV": 0.3, "tensile_surface_stress_averaged_over_directions_N_per_m": 0.1, "outer_atoms_move_out_from_slab_middle_A": {"O": 0.92}, "moment_within_spheres_of_topmost_atoms_μB": {"Cu": 0.64}, "their_moment_within_spheres_in_the_crystal_μB": {"Cu": 0.66}}, "ground_state": {"method": "r²SCAN", "program": "dft", "energy_above_hull_meV_per_atom": 0, "magnetic_order": "antiferromagnetic"}, "notes_on_the_results": {"notes": ["Relaxing moves O atoms by up to 2.1 Å, so the values are of a face that has rearranged, and may no longer end as it was cut.", "The cut breaks 4.0 Cu–O (1.99 Å) and 4.0 Ga–O (1.96 to 2.00 Å) bonds per nm², for the two new faces together.", "The remaining notes are on the crystal's structure and ground state.", "Without a U, the gap in r²SCAN of a compound with moments on an open d shell can be several times too narrow."]}, "run_times": {"this_property": ["The learned potential PET-OMat, first guess at the structure, which DFT may not use (58 atoms): 12 s on 4 vCPUs (Intel Xeon).", "The learned potential PET-OMat, screening and relaxations of candidate slabs, 6 runs: from 8 s (at most 96 atoms) to 17 min (at most 200 atoms, 12 faces) on 16 vCPUs (AMD EPYC), summing to 29 min.", "r²SCAN relaxation in a fixed cell, 6 runs (spin-polarised, cell with vacuum): from 5.7 min (116 atoms, 4 k-points, 10 steps) to 29 min (174 atoms, 6 k-points, 15 steps) on 16 vCPUs (Intel Xeon), summing to 87 min.", "r²SCAN single point, 15 runs (spin-polarised): from 50 s (58 atoms, 24 k-points) to 15 min (174 atoms, 6 k-points, cell with vacuum) on 16 vCPUs, summing to 98 min.", "r²SCAN single point (174 atoms, 40 k-points, spin-polarised, cell with vacuum): 32 min on 32 vCPUs (Intel Xeon).", "r²SCAN single point with band energies, 4 runs (spin-polarised): from 31 s (58 atoms, 12 k-points, bands at 1 k-point) to 30 min (174 atoms, 12 k-points, bands at 17 k-points, cell with vacuum) on 16 vCPUs, summing to 84 min.", "HSE06 single point with band energies (58 atoms, 8 k-points, bands at 1 k-point, spin-polarised): 2.6 min on 32 vCPUs (Intel Xeon).", "HSE06 single point (116 atoms, 4 k-points, spin-polarised, cell with vacuum): 23 min on 16 vCPUs (Intel Xeon).", "HSE06 single point (116 atoms, 6 k-points, spin-polarised, cell with vacuum): 15 min on 32 vCPUs (Intel Xeon).", "Together these used 112 vCPU-hours.", "These runs were for 3 cuts of its faces together."]}}